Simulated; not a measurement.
{"formula": "CuGePS", "space_group": "R3m", "property": "relaxed structure and formation energy", "method": {"name": "r²SCAN", "program": "dft", "known_error": "On compounds other than oxides and halides in our tests, it missed measured formation enthalpies by 0.06 eV per atom and volumes by 1.6% on average. Its competing phases and elements may have used one too. Put on one zero, their energies agreed within 0.13 meV per atom in nine of ten, but about one magnetic run in fifty ended in another state."}, "notes": ["A learned potential took the relaxation's first steps, and DFT finished it. No distortion of lower symmetry was looked for, except any that an order of spins or orbitals brings, so the crystal may be unstable against one.", "The hull is built from a list of measured and predicted phases of these elements, in the same method. Most of those were relaxed by a learned potential and then loosely by DFT, which in a few left the potential's cell as it was.", "In our tests the cohesive energies of 22 transition metals missed by 0.4 eV per atom on average, and a compound carries its elements' errors in proportion.", "Our list of phases has no other structure of this formula, so none was compared.", "r²SCAN puts Cu's and Ag's filled d levels too high, so such a compound's gap is typically 0.6 to 1.1 eV too narrow, and can close."], "caution": "Some of these results are doubtful; see the notes after them.", "structure": {"cell": {"a": 3.747, "c": 18.463}, "sites": [["Cu", "3a", 0, 0, 0], ["Ge", "3a", 0, 0, 0.4928], ["P", "3a", 0, 0, 0.8798], ["S", "3a", 0, 0, 0.3731]], "relaxed_in": "r²SCAN", "before_relaxation": {"source": "a calculated one, made by putting other elements into a structure from the Materials Project or the Crystallography Open Database and relaxing it with the learned potential PET-OMat", "space_group": "R3m", "cell": {"a": 3.792, "c": 18.55}, "sites": [["Cu", "3a", 0, 0, 0], ["Ge", "3a", 0, 0, 0.4922], ["P", "3a", 0, 0, 0.8789], ["S", "3a", 0, 0, 0.3718]]}}, "values": {"formation_energy_eV_per_atom": -0.293, "energy_above_hull_meV_per_atom": 0, "cohesive_energy_eV_per_atom": 3.82, "band_gap_eV": 0.0, "states_at_fermi_level_per_eV_per_atom": 0.02, "unenhanced_sommerfeld_coefficient_mJ_per_K2_per_mol_of_atoms": 0.05, "density_g_per_cm3": 4.42, "volume_Å3_per_atom": 18.71, "magnetic_order": "none", "dimensions_of_bonding": 3, "is_polar": true, "nearest_neighbours_Å": {"Ge–S": 2.21, "Cu–P": 2.22}, "neighbours": {"Cu": "1 P at 2.22 Å and 3 S at 2.28 Å [CuPS₃ tetrahedron]", "Ge": "1 S at 2.21 Å and 3 P at 2.38 Å [GeSP₃ tetrahedron, angles 104 to 115°]", "P": "1 Cu at 2.22 Å and 3 Ge at 2.38 Å", "S": "1 Ge at 2.21 Å and 3 Cu at 2.28 Å"}, "shortest_distances_of_other_pairs_Å": {"Cu–Ge": 3.65, "Cu–Cu": 3.75, "Ge–Ge": 3.75}, "lowest_mixture_of_other_formulas": [{"formula": "CuGe2P3", "space_group": "Cc", "share_of_atoms": 0.5, "formation_energy_eV_per_atom": -0.142, "structure_is_from": "Alexandria"}, {"formula": "Cu5Ge2S7", "space_group": "C2", "share_of_atoms": 0.467, "formation_energy_eV_per_atom": -0.427, "structure_is_by_analogy": true}, {"formula": "GeS2", "space_group": "P2_1/c", "share_of_atoms": 0.025, "formation_energy_eV_per_atom": -0.402, "structure_is_from": "the Materials Project"}, {"formula": "Ge", "share_of_atoms": 0.008}], "energy_above_that_mixture_meV_per_atom": -13}, "notes_on_the_results": {"notes": ["The states at the Fermi level are averaged over about 0.1 eV. The mesh of k-points doesn't resolve so few, so they and the Sommerfeld coefficient are only rough.", "Through its 1 P and 3 S, Cu shares corners with 6 Cu (Cu–S–Cu 110°) and 6 Ge. Through its 3 P and 1 S, Ge shares corners with 6 Cu and 6 Ge (Ge–P–Ge 104°).", "The formation energy is relative to fcc Cu, diamond Ge, black P (measured enthalpies usually start from red P or else from white P, which lies higher) and orthorhombic S₈.", "The relaxed crystal is itself among the listed phases, one built by analogy with a form of CuGeAsS.", "No moments survive from a start with parallel spins.", "Any gap is under 0.05 eV, as the valence and conduction bands touch or nearly do."]}, "run_times": {"relaxation_and_ground_state": ["The learned potential PET-MAD, first guess at the structure, which DFT may not use (4 atoms): 10 s on 4 vCPUs (AMD EPYC).", "r²SCAN single point, 3 runs (4 atoms): from 4 s (500 k-points, light settings) to 6 s (500 k-points, spin-polarised, light settings) on 4 vCPUs, summing to 16 s.", "r²SCAN relaxation, 2 runs (4 atoms): 8 s (500 k-points, 6 steps) and 43 s (2,916 k-points, 5 steps) on 4 vCPUs.", "r²SCAN single point with band energies, 3 runs (4 atoms, 784 k-points): from 8 s (bands at 8 k-points) to 22 s (bands at 300 k-points) on 4 vCPUs, summing to 50 s.", "Together these used 8.5 vCPU-minutes."]}}